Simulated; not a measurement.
{"formula": "KLiBaCl4", "space_group": "P2_1/m", "property": "effective masses", "method": {"name": "r²SCAN+rVV10 without spin–orbit coupling or phonons, as the bare bands' conductivity masses, averaged over each edge's carriers at 300 K", "program": "The DFT code and BoltzTraP2 26.3.1", "known_error": "In our tests against HSE06 with spin–orbit coupling, r²SCAN's mean masses were 8% off for the electrons of 12 semiconductors and 13% off for the holes of nine, which were mostly too light."}, "notes": ["A carrier's mass is the harmonic mean over directions.", "The distance to the next band is the least at one k-point, among the states within 0.1 eV of the edge.", "The remaining notes are on the crystal's structure and ground state.", "The gap of a halide in r²SCAN+rVV10 is typically 25 to 35% too narrow, by our tests."], "structure": {"cell": {"a": 6.48, "b": 6.827, "c": 8.946, "beta": 110.88}, "sites": [["K", "2e", 0.1822, 0.25, 0.0374], ["Li", "2e", 0.7665, 0.25, 0.1983], ["Ba", "2e", 0.283, 0.25, 0.5793], ["Cl", "2e", 0.5696, 0.25, 0.3683], ["Cl", "2e", 0.6057, 0.25, 0.9257], ["Cl", "4f", -0.0135, 0.4967, 0.7191]], "relaxed_in": "r²SCAN+rVV10", "starting_structure": "a calculated one from the Alexandria database"}, "values": {"electron_mass_mₑ": 0.55, "electron_masses_by_direction_mₑ": {"along b": 0.44, "at 6° from c": 0.55, "at 6° from the normal to the bc plane": 0.75}, "electron_density_of_states_mass_mₑ": 0.55, "effective_density_of_conduction_states_at_300_K_per_cm3": 1e+19, "conduction_bottom_at": "Γ", "distance_to_the_next_conduction_band_eV": 0.67, "hole_mass_mₑ": 1.6, "hole_masses_by_direction_mₑ": {"along b": 0.56, "at 8° from the normal to the ab plane": 15, "at 8° from a": 16}, "hole_density_of_states_mass_mₑ": 3.8, "effective_density_of_valence_states_at_300_K_per_cm3": 1.9e+20, "valence_top_at": "Γ", "distance_to_the_next_valence_band_eV": 0.0}, "ground_state": {"method": "r²SCAN+rVV10", "program": "dft", "energy_above_hull_meV_per_atom": 40, "magnetic_order": "none"}, "run_times": {"this_property": ["r²SCAN+rVV10 single point with band energies, 5 runs (14 atoms, 24 k-points): from 9 s (bands at 48 k-points) to 27 s (bands at 320 k-points) on 16 vCPUs (Intel Xeon), summing to 92 s.", "BoltzTraP2, band interpolation and Boltzmann transport (14 atoms, 6 bands, 486 irreducible k-points): 5 s on 4 vCPUs (Intel Xeon).", "Together these used 25 vCPU-minutes."]}}